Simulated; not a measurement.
{"series": "surface segregation, as the crystal changes (dopant: B; its sublattice: cation sites; face: (0001); cover: H; with one top atom in four uncovered)", "what_changes": "the crystal", "about": "These values are gathered from the members' own records, and the series may have further members that aren't given here. A pair of members is compared in the methods that have both. The methods disagree on it if two put it in opposite orders, each by more than any stated margin, and it's otherwise too close to tell if one is within that margin. Signs are counted likewise. A percentage is null where the mean size is within the margin. Agreement between methods doesn't show that they're right.", "quantities": [{"quantity": "the segregation energy from a deep layer to the lowest site in the outermost layer of the atoms that it replaces, with any cover left in place, in eV", "methods_and_checks": ["Plane-wave PAW DFT on slabs in the DFT code, with no zero-point terms. The structures were relaxed with r²SCAN+rVV10, and any other method is a single point on those. This sort of step missed our check against measurements. Against 6 measured segregation enthalpies on Si(001) and Ge(001), r²SCAN+rVV10 was off by 0.29 eV on average (53% of their mean size), and too low in 4. On the same structures the error was 0.30 eV (53%) in HSE06-D3(BJ), 0.26 eV (47%) in rev-vdW-DF2, 0.28 eV (51%) in RPBE. Of 9 differences over 0.3 eV between those cases, r²SCAN+rVV10 had the right sign in 8, and was off by 0.39 eV (72%) on average. The references are all one laboratory's, from growth that may not have reached equilibrium, and no compound was checked. RPBE has no dispersion term, so can put a state that dispersion binds, as it does a large adsorbed molecule, far too high. The methods' agreement is therefore also counted without it. "], "members": [{"member": "AlN", "r²SCAN+rVV10": -1.28, "HSE06-D3(BJ)": -1.28, "rev-vdW-DF2": -1.22, "RPBE": -1.36, "ωB97M-V": -1.28}, {"member": "GaN", "r²SCAN+rVV10": -1.04, "HSE06-D3(BJ)": -1.08, "rev-vdW-DF2": -0.97, "RPBE": -1.1, "ωB97M-V": -1.07}], "agreement": {"margin": 0.03, "all methods but RPBE": {"on_each_member's_sign": {"agree": 2, "disagree": 0}, "on_each_pair's_order": {"agree": 1, "disagree": 0}}, "all methods": {"on_each_member's_sign": {"agree": 2, "disagree": 0}, "on_each_pair's_order": {"agree": 1, "disagree": 0}}, "HSE06-D3(BJ) against r²SCAN+rVV10": {"on_each_member's_sign": {"agree": 2, "disagree": 0}, "on_each_pair's_order": {"agree": 1, "disagree": 0}, "mean_difference": -0.02, "mean_absolute_difference_as_percent_of_the_mean_size": 1.7, "mean_absolute_difference_in_changes_between_members_as_percent_of_their_mean_size": 16.7}, "rev-vdW-DF2 against r²SCAN+rVV10": {"on_each_member's_sign": {"agree": 2, "disagree": 0}, "on_each_pair's_order": {"agree": 1, "disagree": 0}, "mean_difference": 0.065, "mean_absolute_difference_as_percent_of_the_mean_size": 5.6, "mean_absolute_difference_in_changes_between_members_as_percent_of_their_mean_size": 4.2}, "ωB97M-V against r²SCAN+rVV10": {"on_each_member's_sign": {"agree": 2, "disagree": 0}, "on_each_pair's_order": {"agree": 1, "disagree": 0}, "mean_difference": -0.015, "mean_absolute_difference_as_percent_of_the_mean_size": 1.3, "mean_absolute_difference_in_changes_between_members_as_percent_of_their_mean_size": 12.5}, "RPBE against r²SCAN+rVV10": {"on_each_member's_sign": {"agree": 2, "disagree": 0}, "on_each_pair's_order": {"agree": 1, "disagree": 0}, "mean_difference": -0.07, "mean_absolute_difference_as_percent_of_the_mean_size": 6.0, "mean_absolute_difference_in_changes_between_members_as_percent_of_their_mean_size": 8.3}}}, {"quantity": "the segregation energy from a deep layer to the lowest site in the second outermost layer of the atoms that it replaces, with any cover left in place, in eV", "methods_and_checks": ["Plane-wave PAW DFT on slabs in the DFT code, with no zero-point terms. The structures were relaxed with r²SCAN+rVV10, and any other method is a single point on those. This sort of step missed our check against measurements. Against 6 measured segregation enthalpies on Si(001) and Ge(001), r²SCAN+rVV10 was off by 0.29 eV on average (53% of their mean size), and too low in 4. On the same structures the error was 0.30 eV (53%) in HSE06-D3(BJ), 0.26 eV (47%) in rev-vdW-DF2, 0.28 eV (51%) in RPBE. Of 9 differences over 0.3 eV between those cases, r²SCAN+rVV10 had the right sign in 8, and was off by 0.39 eV (72%) on average. The references are all one laboratory's, from growth that may not have reached equilibrium, and no compound was checked. RPBE has no dispersion term, so can put a state that dispersion binds, as it does a large adsorbed molecule, far too high. The methods' agreement is therefore also counted without it. "], "members": [{"member": "AlN", "r²SCAN+rVV10": -0.2, "HSE06-D3(BJ)": -0.22, "rev-vdW-DF2": -0.19, "RPBE": -0.2, "ωB97M-V": -0.2}, {"member": "GaN", "r²SCAN+rVV10": -0.2, "HSE06-D3(BJ)": -0.22, "rev-vdW-DF2": -0.2, "RPBE": -0.22, "ωB97M-V": -0.2}], "agreement": {"margin": 0.03, "all methods but RPBE": {"on_each_member's_sign": {"agree": 2, "disagree": 0}, "on_each_pair's_order": {"agree": 0, "disagree": 0, "too_close_to_tell": 1}}, "all methods": {"on_each_member's_sign": {"agree": 2, "disagree": 0}, "on_each_pair's_order": {"agree": 0, "disagree": 0, "too_close_to_tell": 1}}, "HSE06-D3(BJ) against r²SCAN+rVV10": {"on_each_member's_sign": {"agree": 2, "disagree": 0}, "on_each_pair's_order": {"agree": 0, "disagree": 0, "too_close_to_tell": 1}, "mean_difference": -0.02, "mean_absolute_difference_as_percent_of_the_mean_size": 10.0, "mean_absolute_difference_in_changes_between_members_as_percent_of_their_mean_size": null}, "rev-vdW-DF2 against r²SCAN+rVV10": {"on_each_member's_sign": {"agree": 2, "disagree": 0}, "on_each_pair's_order": {"agree": 0, "disagree": 0, "too_close_to_tell": 1}, "mean_difference": 0.005, "mean_absolute_difference_as_percent_of_the_mean_size": 2.5, "mean_absolute_difference_in_changes_between_members_as_percent_of_their_mean_size": null}, "ωB97M-V against r²SCAN+rVV10": {"on_each_member's_sign": {"agree": 2, "disagree": 0}, "on_each_pair's_order": {"agree": 0, "disagree": 0, "too_close_to_tell": 1}, "mean_difference": 0.0, "mean_absolute_difference_as_percent_of_the_mean_size": 0.0, "mean_absolute_difference_in_changes_between_members_as_percent_of_their_mean_size": null}, "RPBE against r²SCAN+rVV10": {"on_each_member's_sign": {"agree": 2, "disagree": 0}, "on_each_pair's_order": {"agree": 0, "disagree": 0, "too_close_to_tell": 1}, "mean_difference": -0.01, "mean_absolute_difference_as_percent_of_the_mean_size": 5.0, "mean_absolute_difference_in_changes_between_members_as_percent_of_their_mean_size": null}}}]}